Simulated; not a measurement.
{"formula": "ZrTiCr4", "space_group": "F-43m", "property": "electric field gradients and quadrupole couplings", "method": {"name": "r²SCAN", "program": "dft", "known_error": "In our tests on 74 crystals, none a known magnet or with a U, 83 quadrupole couplings lay typically 10% from the measured ones, but small ones can be far off, and in four salts with nearly degenerate d orbitals Fe's Mössbauer splittings were mostly 1.6 to 3 times too large."}, "notes": ["The gradients are for atoms at rest. Vzz is the tensor's principal value of largest size. A coupling is the size of eQVzz/h, for the isotope's tabulated quadrupole moment Q (Stone, IAEA, INDC(NDS)-0833, 2021).", "The gradients are those of the magnetic state, whose order, uneven filling of the orbitals or slight distortion can give a site a gradient or an asymmetry that the structure's symmetry forbids. Where it makes a site's atoms differ, the largest is given. An NQR line leaves out the hyperfine field of that order, which would split it.", "The remaining notes are on the crystal's structure and ground state.", "r²SCAN puts the magnetic metals Cr, Fe and Co too low in energy beside many of their compounds, so one that has been made can seem unstable, most of all where that element is among its competing phases.", "r²SCAN can give a metal moments that are too large, or that the real one lacks, and can choose the wrong order."], "caution": "Some of these results are doubtful; see the notes after them.", "values": {"sites": {"Zr": {"Vzz_1e21_V_per_m2": 2.67, "asymmetry": 0.1, "isotope": "91Zr", "quadrupole_coupling_size_MHz": 11.4, "highest_NQR_line_MHz": 3.4}, "Ti": {"Vzz_1e21_V_per_m2": -1.32, "asymmetry": 0.23, "isotope": "49Ti", "quadrupole_coupling_size_MHz": 7.9, "highest_NQR_line_MHz": 1.68}, "Cr": {"Vzz_1e21_V_per_m2": -1.63, "asymmetry": 0.64, "Vzz_axis": "at 61° to its shortest bond (to Cr)", "isotope": "53Cr", "quadrupole_coupling_size_MHz": 5.9, "highest_NQR_line_MHz": 3.14}}}, "structure": {"cell": {"a": 7.118}, "sites": [["Zr", "4a", 0, 0, 0], ["Ti", "4c", 0.25, 0.25, 0.25], ["Cr", "16e", 0.6248, 0.6248, 0.6248]], "relaxed_in": "r²SCAN", "starting_structure": "a calculated one from the Alexandria database"}, "ground_state": {"method": "r²SCAN", "program": "dft", "energy_above_hull_meV_per_atom": 142, "magnetic_order": "antiferromagnetic"}, "notes_on_the_results": {"notes": ["By Löwdin's projections, Cr's d orbitals hold 5.17 electrons, and dxy + dx²−y² − (dxz + dyz)/2 − dz² is −0.03, with z along the axis of Vzz. These counts move charge from anions to cations, so they compare only between sites with like neighbours, and to about 0.03 electron. A positive imbalance makes Vzz more positive, but uneven p orbitals, which aren't counted, often outweigh it.", "At Zr and Ti, a coarser mesh of k-points may change the gradient by up to a quarter, or by 0.04 × 10²¹ V/m² where it is small.", "The remaining notes are on the crystal's structure and ground state.", "In its magnetic order, a distortion strains the crystal by up to 2.7% and shifts atoms by up to 0.02 Å, which is averaged out in the structure that is given."]}, "run_times": {"this_property": ["r²SCAN single point with electric field gradients, 2 runs (12 atoms, spin-polarised): 45 s (500 k-points) and 78 s (972 k-points) on 16 vCPUs (AMD EPYC).", "r²SCAN single point (12 atoms, 500 k-points, spin-polarised): 64 s on 16 vCPUs (AMD EPYC).", "Together these used 50 vCPU-minutes."]}}